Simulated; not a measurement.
{"guest": "O", "face": "tetragonal WSi₂(112)", "about": "O on the face and between the atoms under it. That bears on whether it gathers at the face of a growing film of WSi2, or is buried in it. The face was cut from the crystal with a = 3.23, c = 7.86 Å, with Si outermost. Its outer atoms shift off their symmetric places, in patterns that lie within 0.02 eV a cell of one another.", "coverage": "1 O atom in the cell, or 1.2 on each nm²", "method": "Plane-wave PAW DFT in VASP 6.6.1, with its usual datasets at 450 eV. rev-vdW-DF2 made the structures, from the proposals of the learned potential PET-MAD. RPBE, BEEF-vdW and r²SCAN+rVV10 are single points on those, with all lengths scaled to each one's own lattice. The face is an ideal one, in a small cell with no other defect, and energies are electronic unless they say otherwise. The slab is W20Si48, 10.4 Å thick with its lowest 20 atoms held, in a cell of 0.83 nm² by 24 Å. Its k-mesh is 3×2 shifted for structures and 4×4 shifted for energies, which are extrapolated from a Gaussian smearing of 0.2 eV, and have a dipole correction. The slab's runs have no spin, and each state was tested for a magnet from one start in rev-vdW-DF2. Against rev-vdW-DF2's, lengths are +0.5% in RPBE, +0.0% in BEEF-vdW, -0.6% in r²SCAN+rVV10. A depth is measured from the surface that a ball of radius 4 Å traces as it rolls over the film's nuclei. An atom is on the face where that is negative, shallow down to 2.15 Å, and deep from there to 4.3 Å.", "search": "PET-MAD relaxed 224 starts of the atom, on the face and under it, and found 31 minima that leave the other atoms on their sites. DFT relaxed the lowest few of each zone, and also started in up to three shallow holes where PET-MAD has no minimum. A zone's state is the lowest that ended there. Any structure in which whole planes of the film had slid was set aside, even if lower, since these values are for the unfaulted film. PET-MAD then tried 96 bands between near minima, and 48 pushes of the atom. A top is the highest saddle that DFT converged on the lowest route that was found between two states, and was followed down on both sides. A route may begin at any site on the face whose depth is less than −0.8 Å, since moves along the face are taken to be easier. A lower state or route may exist, and a hop this near the face needn't have the bulk's barrier. Last, as a test, each buried state with a film atom over 0.6 Å off its clean site was shaken at random, by about 0.08 Å an atom, and relaxed again. One such shake can miss an unstable state.", "known_errors": ["Our check against measurements, mostly quoted ones, had only lone atoms in pure metals, with no halogen and only two on a lattice site. It added the interstitials' zero-point energies. For the deepest H's energy against the enthalpy of solution in the bulk, in 14 cases (H), rev-vdW-DF2 was off by a mean 0.11 eV (24% of their mean size), and by 21% in the changes between them, which met our mark. The first figure is 42% in RPBE, 52% in BEEF-vdW and 23% in r²SCAN+rVV10. For the face's state against the deepest, beside the enthalpy of segregation, in 15 cases (C, S, Si and H), rev-vdW-DF2 was off by a mean 0.29 eV (23% of their mean size), and by 56% in the changes between them, which missed our mark. The first figure is 25% in RPBE, 25% in BEEF-vdW and 30% in r²SCAN+rVV10. Those on a lattice site were off by 0.70 eV (50%) and 0.75 eV (79%), against measurements that we had marked beforehand as weak.", "For the barriers against measured ones, most of which are of diffusion in the bulk and were set beside the inner hop's, in 15 cases (C, H, N and O), rev-vdW-DF2 was off by a mean 0.24 eV (18% of their mean size), and by 34% in the changes between them, which missed our mark. The first figure is 17% in RPBE, 19% in BEEF-vdW and 19% in r²SCAN+rVV10.", "In random samples, the differences between a case's states and tops moved by a mean 0.01 eV (1% of their mean size) and at most 0.10 eV, in 174 cases, with two more k-points each way in rev-vdW-DF2. Lone atoms' formation energies then moved by a mean 0.01 eV (1% of their mean size) and at most 0.14 eV, in 171 cases. The Bader charges' grid wasn't tested.", "Our DFT code, a second code with its own datasets, differed on the energies between states and tops by a mean 0.02 eV (1% of their mean size) and at most 0.14 eV, in 122 cases, and in r²SCAN+rVV10 by a mean 0.02 eV (1% of their mean size) and at most 0.15 eV, in 122 cases. It didn't repeat the formation energies.", "On lattice sites, a larger slab moved those differences in rev-vdW-DF2 by a mean 0.11 eV (13% of their mean size) and at most 0.53 eV, in 18 cases, and the formation energies by a mean 0.09 eV (5% of their mean size) and at most 0.59 eV, in 20 cases.", "Between the atoms, a larger slab moved those differences in rev-vdW-DF2 by a mean 0.08 eV (4% of their mean size) and at most 0.37 eV, in 9 cases, and the formation energies by a mean 0.05 eV (4% of their mean size) and at most 0.20 eV, in 9 cases.", "With three times the starts, on the same potential, 1 of 119 states and 1 of 15 tops were new or over 0.05 eV lower."], "states": {"on the face": {"formation_energy_eV": {"from": "H2O less H2, in the gas", "rev-vdW-DF2": -1.02, "RPBE": -0.67, "BEEF-vdW": -0.95, "r²SCAN+rVV10": -1.15, "range": "0.48 eV, 51% of their mean size", "signs": "agree"}, "in_rev-vdW-DF2": {"depth_Å": -1.31, "height_over_the_clean_face's_outermost_atoms_Å": 0.76, "nearest_neighbours_Å": {"Si": [1.71, 1.72]}, "bader_charge_e": -1.58, "largest_move_of_a_film_atom_Å": 0.37, "strain_energy_of_the_film_without_its_guests_on_the_structures_mesh_eV": 0.33, "wavenumbers_cm-1": "192 518 579", "it_and_its_neighbours_Å": "O 0.00 0.00 0.76; Si 1.49 -0.35 -0.01; Si -0.51 1.21 -0.36"}}, "shallow": {"formation_energy_eV": {"from": "H2O less H2, in the gas", "rev-vdW-DF2": 1.61, "RPBE": 2.28, "BEEF-vdW": 1.91, "r²SCAN+rVV10": 1.98, "range": "0.67 eV, 34% of their mean size", "signs": "agree"}, "energy_over_that_on_the_face_eV": {"rev-vdW-DF2": 2.64, "RPBE": 2.95, "BEEF-vdW": 2.86, "r²SCAN+rVV10": 3.14, "range": "0.50 eV, 17% of their mean size", "signs": "agree"}, "in_rev-vdW-DF2": {"depth_Å": 0.48, "height_over_the_clean_face's_outermost_atoms_Å": -0.8, "nearest_neighbours_Å": {"Si": [1.78], "W": [2.22, 2.25]}, "bader_charge_e": -1.37, "largest_move_of_a_film_atom_Å": 1.24, "strain_energy_of_the_film_without_its_guests_on_the_structures_mesh_eV": 1.99, "wavenumbers_cm-1": "285 316 528", "it_and_its_neighbours_Å": "O 0.00 0.00 -0.80; Si -0.98 0.69 0.52; W 1.76 1.28 -1.22; W -0.43 0.25 -2.99"}}, "deep": {"formation_energy_eV": {"from": "H2O less H2, in the gas", "rev-vdW-DF2": 2.51, "RPBE": 3.16, "BEEF-vdW": 2.93, "r²SCAN+rVV10": 2.87, "range": "0.65 eV, 23% of their mean size", "signs": "agree"}, "energy_over_that_on_the_face_eV": {"rev-vdW-DF2": 3.53, "RPBE": 3.84, "BEEF-vdW": 3.87, "r²SCAN+rVV10": 4.02, "range": "0.49 eV, 13% of their mean size", "signs": "agree"}, "in_rev-vdW-DF2": {"depth_Å": 2.82, "height_over_the_clean_face's_outermost_atoms_Å": -3.51, "nearest_neighbours_Å": {"Si": [1.81, 1.82], "W": [2.03, 2.14]}, "bader_charge_e": -1.58, "largest_move_of_a_film_atom_Å": 0.45, "strain_energy_of_the_film_without_its_guests_on_the_structures_mesh_eV": 1.71, "wavenumbers_cm-1": "441 443 606", "it_and_its_neighbours_Å": "O 0.00 0.00 -3.51; Si 1.14 -1.06 -4.45; Si -1.38 0.12 -2.34; W 1.19 1.58 -3.07; W -1.30 0.26 -5.19"}}}, "barriers": {"rates": "By transition-state theory for one atom, at kT/h over the highest in free energy of the top and the two states, with no tunnelling or count of equivalent paths. Only that atom vibrates, harmonically and as in rev-vdW-DF2, with modes under 50 cm⁻¹ raised to that. At a top it has the two modes across its own motion.", "°C": [200, 300, 400], "from the face to the shallow state": {"route": "PET-MAD's route has 1 saddle.", "inward": {"barrier_eV": {"rev-vdW-DF2": 2.66, "RPBE": 2.97, "BEEF-vdW": 2.87, "r²SCAN+rVV10": 3.16, "range": "0.50 eV, 17% of their mean size"}, "rev-vdW-DF2_zero_point_change_to_the_top_eV": -0.03, "rev-vdW-DF2_prefactor_at_300_°C_per_s": "6.8e+12", "log10_rate_constant_per_s": {"rev-vdW-DF2": [-15.2, -10.3, -6.8], "RPBE": [-18.5, -13.0, -9.1], "BEEF-vdW": [-17.4, -12.1, -8.4], "r²SCAN+rVV10": [-20.5, -14.7, -10.5], "range": [5.3, 4.4, 3.7]}}, "outward": {"barrier_eV": {"rev-vdW-DF2": 0.02, "RPBE": 0.01, "BEEF-vdW": 0.01, "r²SCAN+rVV10": 0.02, "range": "0.01 eV, of values near zero"}, "rev-vdW-DF2_zero_point_change_to_the_top_eV": -0.02, "rev-vdW-DF2_prefactor_at_300_°C_per_s": "6.6e+12", "log10_rate_constant_per_s": {"rev-vdW-DF2": [12.8, 12.8, 12.8], "RPBE": [12.9, 12.9, 12.9], "BEEF-vdW": [12.9, 12.9, 12.9], "r²SCAN+rVV10": [12.8, 12.8, 12.9], "range": [0.1, 0.1, 0.1]}}, "top_in_rev-vdW-DF2": {"depth_Å": 0.48, "height_over_the_clean_face's_outermost_atoms_Å": -0.7, "nearest_neighbours_Å": {"Si": [1.79], "W": [2.22]}, "bader_charge_e": -1.37, "largest_move_of_a_film_atom_Å": 1.31, "strain_energy_of_the_film_without_its_guests_on_the_structures_mesh_eV": 1.95, "wavenumbers_cm-1": "293 504", "it_and_its_neighbours_Å": "O 0.00 0.00 -0.70; Si -1.07 0.67 0.57; W 1.74 1.27 -1.23"}, "minima_on_its_two_sides_in_rev-vdW-DF2": {"outer": {"is": "on the face", "depth_Å": -0.61, "eV_against_the_top_on_the_structures_mesh": -1.49}, "inner": {"is": "shallow", "depth_Å": 0.48, "eV_against_the_top_on_the_structures_mesh": -0.01}}}, "from the shallow state to the deep state": {"route": "PET-MAD's route has 2 saddles, of which DFT tried the highest 1. DFT tried the tops of 3 routes.", "inward": {"no_single_barrier_or_rate": "In rev-vdW-DF2 on the structures' mesh, the route passes a minimum 2.62 eV under this state, at a depth of -1.3 Å, from which it has to climb 3.84 eV. That minimum would hold the atom, and the top's height wouldn't give the time that this way takes.", "top_over_this_state_eV": {"rev-vdW-DF2": 1.21, "RPBE": 1.16, "BEEF-vdW": 1.3, "r²SCAN+rVV10": 1.22, "range": "0.14 eV, 11% of their mean size"}}, "outward": {"no_single_barrier_or_rate": "In rev-vdW-DF2 on the structures' mesh, the route passes a minimum 3.50 eV under this state, at a depth of -1.3 Å, from which it has to climb 2.62 eV. That minimum would hold the atom, and the top's height wouldn't give the time that this way takes.", "top_over_this_state_eV": {"rev-vdW-DF2": 0.32, "RPBE": 0.28, "BEEF-vdW": 0.29, "r²SCAN+rVV10": 0.33, "range": "0.05 eV, 16% of their mean size"}}, "top_in_rev-vdW-DF2": {"depth_Å": 2.29, "height_over_the_clean_face's_outermost_atoms_Å": -3.09, "nearest_neighbours_Å": {"Si": [1.81, 1.85], "W": [1.98]}, "bader_charge_e": -1.51, "largest_move_of_a_film_atom_Å": 0.66, "strain_energy_of_the_film_without_its_guests_on_the_structures_mesh_eV": 1.64, "wavenumbers_cm-1": "426 623", "it_and_its_neighbours_Å": "O 0.00 0.00 -3.09; Si 0.74 -0.89 -4.48; Si -1.71 0.27 -2.43; W 0.83 1.80 -3.10"}, "minima_on_its_two_sides_in_rev-vdW-DF2": {"outer": {"is": "shallow", "depth_Å": 1.63, "eV_against_the_top_on_the_structures_mesh": -1.06}, "inner": {"is": "deep", "depth_Å": 2.81, "eV_against_the_top_on_the_structures_mesh": -0.34}}}}, "notes_on_the_results": {"doubts": ["The shallow state has one of the film's atoms 1.2 Å off its site, so its energy includes that rearrangement."]}, "run_times": ["rev-vdW-DF2 single points on a crystal at several volumes in VASP (3 atoms): 327 s on 16 vCPUs (Intel Xeon).", "RPBE single points on a crystal at several volumes in VASP (3 atoms): 76 s on 16 vCPUs (Intel Xeon).", "BEEF-vdW single points on a crystal at several volumes in VASP (3 atoms): 552 s on 16 vCPUs (AMD EPYC).", "r²SCAN+rVV10 single points on a crystal at several volumes in VASP (3 atoms): 250 s on 16 vCPUs (AMD EPYC).", "a search with the learned potential PET-MAD, 6 runs (68 to 69 atoms): 18 to 6,647 s each on 16 vCPUs (AMD EPYC, Intel Xeon).", "rev-vdW-DF2 relaxation of a slab in VASP, with the learned potential PET-MAD choosing the steps, 19 runs (68 to 69 atoms): 436 to 1,884 s each on 16 vCPUs (AMD EPYC, Intel Xeon).", "rev-vdW-DF2 single point on a slab in VASP, with Bader's charges by critic2, 8 runs (68 to 69 atoms): 570 to 795 s each on 16 vCPUs (AMD EPYC).", "RPBE, BEEF-vdW and r²SCAN+rVV10 single points on a slab in VASP, 6 runs (68 to 69 atoms): 2,068 to 4,410 s each on 16 vCPUs (AMD EPYC, Intel Xeon).", "rev-vdW-DF2 test for spin in VASP (68 atoms): 1,015 s on 16 vCPUs (AMD EPYC).", "rev-vdW-DF2 test for spin, force constants of a guest, and single point without it in VASP, 6 runs (69 atoms): 1,628 to 2,273 s each on 16 vCPUs (AMD EPYC, Intel Xeon).", "rev-vdW-DF2 search for a saddle in VASP, with the learned potential PET-MAD choosing the steps, 8 runs (69 atoms): 829 to 2,385 s each on 16 vCPUs (AMD EPYC, Intel Xeon).", "rev-vdW-DF2 relaxations from a saddle's two sides in VASP, with the learned potential PET-MAD choosing the steps, 3 runs (69 atoms): 1,520 to 3,016 s each on 16 vCPUs (AMD EPYC, Intel Xeon).", "rev-vdW-DF2 band between two minima in VASP, with the learned potential PET-MAD choosing the steps, 3 runs (69 atoms): 4,393 to 11,849 s each on 32 vCPUs (AMD EPYC, Intel Xeon).", "rev-vdW-DF2 relaxation of a molecule, and its single points in four functionals, in VASP, 2 runs (2 to 3 atoms): 132 to 209 s each on 16 vCPUs (AMD EPYC)."]}